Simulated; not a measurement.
{"formula": "Rb2GeF4", "space_group": "Cmcm", "property": "relaxed structure and formation energy", "method": {"name": "r²SCAN", "program": "dft", "known_error": "On oxides and halides in our tests, it missed measured formation enthalpies by 0.07 eV per atom and volumes by 1% on average. Its competing phases and elements may have used any of our builds. Put on one zero, their energies agreed within 0.13 meV per atom in nine of ten, but about one magnetic run in fifty ended in another state."}, "notes": ["A learned potential took the relaxation's first steps, and DFT finished it. No distortion of lower symmetry was looked for, except any that an order of spins or orbitals brings, so the crystal may be unstable against one.", "The hull is built from a list of measured and predicted phases of these elements, in the same method. Most of those were relaxed by a learned potential and then loosely by DFT, which in a few left the potential's cell as it was.", "A label such as F1 counts that element's sites, in the structure's order.", "The formation energy is relative to bcc Rb, diamond Ge and F₂ molecules.", "Our list of phases has no other structure of this formula, so none was compared.", "The gap of a halide in r²SCAN is typically 25 to 35% too narrow, by our tests."], "caution": "Some of these results are doubtful; see the notes after them.", "values": {"formation_energy_eV_per_atom": -2.681, "energy_above_hull_meV_per_atom": 71, "cohesive_energy_eV_per_atom": 3.95, "band_gap_eV": 3.1, "gap_is_direct": false, "least_direct_gap_eV": 3.23, "density_g_per_cm3": 3.55, "volume_Å3_per_atom": 21.34, "magnetic_order": "none", "dimensions_of_bonding": 3, "is_polar": false, "nearest_neighbours_Å": {"Ge–F": 1.86, "Rb–F": 2.81}, "neighbours": {"Rb": "8 F (1 at 2.81, 5 at 2.93 and 2 at 3.04 Å)", "Ge": "4 F (2 at 1.86 and 2 at 2.07 Å) [GeF₄, all to one side, with angles of 86, 88 and 168°]", "F1": "1 Ge at 1.86 Å and 4 Rb (2 at 2.93 and 2 at 3.04 Å)", "F2": "1 Ge at 2.07 Å and 4 Rb (1 at 2.81 and 3 at 2.93 Å)"}, "shortest_distances_of_other_pairs_Å": {"Ge–Ge": 3.55, "Rb–Ge": 3.58, "Rb–Rb": 3.76}, "lowest_mixture_of_other_formulas": [{"formula": "Rb3GeF7", "space_group": "P4/mbm", "share_of_atoms": 0.786, "formation_energy_eV_per_atom": -2.981, "structure_is_from": "the Materials Project"}, {"formula": "RbF", "space_group": "Fm-3m", "share_of_atoms": 0.143, "formation_energy_eV_per_atom": -2.87, "structure_is_from": "the Materials Project"}, {"formula": "Ge", "share_of_atoms": 0.071}], "energy_above_that_mixture_meV_per_atom": 71}, "structure": {"cell": {"a": 9.053, "b": 11.44, "c": 5.768}, "sites": [["Rb", "8g", 0.2398, 0.1452, 0.25], ["Ge", "4c", 0, 0.4098, 0.25], ["F", "8f", 0, 0.2933, 0.0263], ["F", "8g", 0.227, 0.3904, 0.25]], "relaxed_in": "r²SCAN", "before_relaxation": {"source": "a calculated one from the Alexandria database", "space_group": "P2_1/m", "cell": {"a": 7.217, "b": 5.89, "c": 8.194, "beta": 102.28}, "sites": [["Rb", "2e", 0.0852, 0.25, 0.3631], ["Rb", "2e", 0.3569, 0.25, 0.8886], ["Ge", "2e", 0.869, 0.25, 0.9077], ["F", "2e", 0.7363, 0.25, 0.1057], ["F", "2e", 0.9828, 0.25, 0.671], ["F", "4f", 0.304, 0.5224, 0.1871]]}}, "notes_on_the_results": {"notes": ["The crystal's relaxation moved far from the starting structure.", "The crystal's relaxation began in space group P2_1/m with 14 atoms in the primitive cell, and ended within 0.03 Å of the higher symmetry of space group Cmcm.", "No moments survive from a start with parallel spins.", "The band gap is indirect, from Γ to the zone-boundary point k = (0, 1, 0). The least direct gap lies at the zone-boundary point k = (0, 1, 0). Here k is in the reciprocal axes of the conventional cell."]}, "run_times": {"relaxation_and_ground_state": ["The learned potential PET-MAD, first guess at the structure, which DFT may not use (14 atoms): 14 s on 4 vCPUs (Intel Xeon).", "r²SCAN single point (14 atoms, 36 k-points, spin-polarised): 28 s on 4 vCPUs (Intel Xeon).", "r²SCAN relaxation, 3 runs (14 atoms): from 11 s (128 k-points, 2 steps) to 17 s (36 k-points, 12 steps) on 16 vCPUs (Intel Xeon), summing to 41 s.", "r²SCAN single point with band energies (14 atoms, 36 k-points, bands at 96 k-points): 12 s on 16 vCPUs (Intel Xeon).", "r²SCAN single point with band energies, 2 runs (14 atoms, 36 k-points): 16 s (bands at 10 k-points) and 20 s (bands at 21 k-points) on 4 vCPUs (Intel Xeon).", "Together these used 19 vCPU-minutes."]}}